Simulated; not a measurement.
{"formula": "ReBr2Cl3", "space_group": "P-1", "property": "band gap", "method": {"name": "HSE06, without phonons or spin–orbit coupling", "program": "dft", "known_error": "In our one test on a magnet of a 4d or 5d metal HSE06's gap was about 2 eV wider than the measured one, and in 44 magnetic insulators of 3d metals it missed by 0.7 eV on average."}, "notes": ["The least direct gap is taken within one spin.", "HSE06's band edges were sought on its k-mesh, at points where the ground state's bands lie at or near their edges, and where its own levels pointed to a narrower gap. So a place that symmetry doesn't fix is usually taken from those bands, and is only rough.", "HSE06 with spin–orbit coupling isn't set up here for magnets.", "Spin–orbit coupling, which is left out, may change this gap.", "Coordinates of k are in the reciprocal axes of the conventional cell.", "The remaining notes are on the crystal's structure and ground state.", "The crystal's molecules are separate and have unpaired electrons, so the run could miss a gap that needs those to stay on their own molecules, or the molecules to distort or pair up.", "Without a U, r²SCAN+rVV10 can turn an insulating oxide or halide with moments into a metal.", "The magnetic orders were compared without spin–orbit coupling, which is strong on Re, and can change which is lowest.", "r²SCAN+rVV10 can give a metal moments that are too large, or that the real one lacks, and can choose the wrong order."], "structure": {"cell": {"a": 6.007, "b": 6.648, "c": 9.13, "alpha": 107.75, "beta": 90.9, "gamma": 114.88}, "sites": [["Re", "2i", 0.0956, 0.2016, 0.208], ["Br", "2i", 0.0885, 0.8179, 0.5631], ["Br", "2i", 0.4524, 0.5722, 0.3327], ["Cl", "2i", 0.1268, 0.6285, 0.8624], ["Cl", "2i", 0.2475, 0.1817, 0.9551], ["Cl", "2i", 0.2991, -0.0084, 0.2386]], "relaxed_in": "r²SCAN+rVV10", "starting_structure": "a calculated one from the Open Quantum Materials Database"}, "values": {"band_gap_eV": 0.36, "gap_type": "indirect, but nearly direct", "valence_top_at": "zone-boundary point k = (0.5, −0.5, 0.5)", "conduction_bottom_at": "near k = (0.45, −0.64, 0.48)", "least_direct_gap_eV": 0.37, "least_direct_gap_at": "near k = (0.45, −0.56, 0.48)", "band_gap_with_spin_orbit_eV": null}, "ground_state": {"method": "r²SCAN+rVV10", "program": "dft", "energy_above_hull_meV_per_atom": 0, "band_gap_eV": 0.0, "band_gap_with_spin_orbit_eV": 0.0, "magnetic_order": "ferromagnetic"}, "notes_on_the_results": {"notes": ["At their nearest, the two edges' k-points lie 0.19 Å⁻¹ apart.", "Both edges belong to the majority spin."]}, "run_times": {"this_property": ["HSE06 single point with band energies, 4 runs (12 atoms, 60 k-points, spin-polarised): from 67 s to 1.8 min (both of those: bands at 17 k-points) on 32 vCPUs (Intel Xeon), summing to 6.2 min.", "PBEsol+U single point, 6 runs (12 atoms, 12 k-points, spin-polarised): 8 to 22 s each on 4 vCPUs (Intel Xeon), summing to 82 s.", "PBEsol+U search for the lowest filling of the orbitals (12 atoms, 12 k-points, spin-polarised, light settings): 34 s on 4 vCPUs (Intel Xeon).", "Together these used 3.4 vCPU-hours."]}}